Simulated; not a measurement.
{"formula": "Cs2CdMnBr6", "space_group": "R-3m", "property": "magnetic ground state among collinear orders", "method": {"name": "r²SCAN+U+rVV10 (U = 1.7 eV on Mn)", "program": "dft", "known_error": "On oxides and halides with a U in our tests, it told rightly whether a magnet has a net moment or is an antiferromagnet in 158 of 184, missed measured ordered moments by 0.3 μB on average, and gave an order to 10 of 11 that really have none. Its competing phases and elements may have used any of our builds. Put on one zero, their energies agreed within 0.13 meV per atom in nine of ten, but about one magnetic run in fifty ended in another state."}, "notes": ["The moments are spins alone, and a site's is that within a sphere whose radius is about 0.4 of its atom's shortest bond.", "A label such as Mn1 counts that element's sites, in the structure's order.", "In our tests on five chlorides and bromides, the gap in r²SCAN with a U was up to 1.5 eV too narrow."], "caution": "Some of these results are doubtful; see the notes after them.", "values": {"magnetic_order": "antiferromagnetic", "kind_of_order_is_decided_in_this_method": true, "net_moment_μB_per_formula_unit": 0.0, "site_moments_μB": {"Mn1": [4.53, -4.53], "Mn2": [4.56, -4.56]}, "list_of_orders": [{"order": "the ground state's order (spins opposed in 2/3 of the Mn1–Mn1 pairs at 7.66 Å and 2/3 of the Mn1–Mn2 pairs at 7.79 Å)", "energy_meV_per_magnetic_atom": -3.5}, {"order": "spins opposed in 2/3 of the Mn1–Mn1 pairs at 7.66 Å and half of the Mn1–Mn2 pairs at 7.79 Å", "energy_meV_per_magnetic_atom": -3.4}, {"order": "spins opposed in 2/3 of the Mn1–Mn1 pairs at 7.66 Å and 1/3 of the Mn1–Mn2 pairs at 7.79 Å", "energy_meV_per_magnetic_atom": -3.3}, {"order": "parallel spins", "energy_meV_per_magnetic_atom": 0}]}, "structure": {"cell": {"a": 7.66, "c": 38.475}, "sites": [["Cs", "6c", 0, 0, 0.1245], ["Cs", "6c", 0, 0, 0.2915], ["Cd", "6c", 0, 0, 0.4142], ["Mn", "3a", 0, 0, 0], ["Mn", "3b", 0, 0, 0.5], ["Br", "18h", 0.1645, 0.8355, 0.4585], ["Br", "18h", 0.1635, 0.8365, 0.0403]], "relaxed_in": "r²SCAN+U+rVV10 (U = 1.7 eV on Mn)", "starting_structure": "a calculated one from the Alexandria database"}, "ground_state": {"method": "r²SCAN+U+rVV10", "program": "dft", "energy_above_hull_meV_per_atom": 11}, "notes_on_the_results": {"notes": ["By their coarse meshes of k-points, the list's energies can be several meV off.", "Spins are opposed in 2/3 of the Mn1–Mn1 pairs at 7.66 Å and in 2/3 of the Mn2–Mn2 pairs at 7.66 Å. The spins form alternating (110) layers, 3.8 Å apart. With its spins parallel, the net moment is 5.00 μB per formula unit, which counts the spin outside the spheres too.", "This is the lowest state found from six collinear starts. The list's distances and energies, per Mn, are from rougher runs with fewer k-points, on the structure relaxed from parallel spins. With the full k-points, and relaxed only where that promised a gain, this state lies 3.5 meV per Mn below parallel spins. Relaxing this order promised next to no gain, so its structure is the one to which the parallel start relaxed. The list leaves out further states, from −0.7 up."]}}